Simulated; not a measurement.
{"formula": "U2Co3Al9", "space_group": "Cmcm", "property": "magnetic ground state among collinear orders", "method": {"name": "r²SCAN", "program": "dft", "known_error": "On compounds of Ce, Yb and the actinides in our tests, it told rightly whether a magnet has a net moment or is an antiferromagnet in 29 of 41, and gave moments to 30 of 43 that have no magnetic order. Its competing phases and elements may have used any of our builds. Put on one zero, their energies agreed within 0.13 meV per atom in nine of ten, but about one magnetic run in fifty ended in another state."}, "notes": ["The moments are spins alone, and a site's is that within a sphere whose radius is about 0.4 of its atom's shortest bond.", "A label such as Co1 counts that element's sites, in the structure's order.", "The values with spin–orbit coupling rest on a further run, with no atom moved and the spins started along c. All the others leave it out. A small change in an actinide's spin doesn't show that the coupling matters little.", "r²SCAN puts the magnetic metals Cr, Fe and Co too low in energy beside many of their compounds, so one that has been made can seem unstable, most of all where that element is among its competing phases.", "A partly filled 5f shell has several states in r²SCAN, and a calculation can end in one that is up to 0.1 eV per atom above the lowest, with another gap and another ranking of the magnetic orders. In our tests, r²SCAN's volumes for metals with moments on uranium ran from 4% too small to 7% too large.", "The moments on uranium are the spins alone, without the orbital moment, which opposes the spin and is usually as large or larger. The real moments on uranium, and their order, may be quite different, and in many such metals they vanish.", "The fillings of the 5f orbitals in these states weren't compared, so some of the difference between them may not be a coupling of the spins.", "Plain r²SCAN's moments in the antiferromagnetic metals that we tested were about right where the measured ones are large, but 1 to 2 μB too high where those are about 2 μB or less. Plain r²SCAN also gives moments, small or large, to many metals that have no magnetic order.", "DFT can miss strong correlation in the 5f bands of uranium, so the real states at the Fermi level may be quite different."], "caution": "Some of these results are doubtful; see the notes after them.", "values": {"magnetic_order": "antiferromagnetic", "kind_of_order_is_decided_in_this_method": true, "net_moment_μB_per_formula_unit": 0.0, "site_moments_μB": {"U": [2.16, -2.16], "Co1": [0.32, -0.32], "Co2": [0.05, -0.05]}, "with_spin_orbit": {"sizes_of_spin_moments_μB": {"U": 1.98, "Co": {"from": 0.05, "to": 0.32}}}, "without_it_on_the_same_k_points": {"sizes_of_spin_moments_μB": {"U": 2.16, "Co": {"from": 0.05, "to": 0.31}}}, "list_of_orders": [{"order": "the ground state's order (spins opposed in none of the U–U pairs at 4.07 Å, all at 4.40 Å, none at 5.24 Å and all at 5.27 Å)", "energy_meV_per_magnetic_atom": -23}, {"order": "spins opposed in none of the U–U pairs at 4.07 Å, half at 4.40 Å, none at 5.24 Å and half at 5.27 Å", "energy_meV_per_magnetic_atom": -10.3}, {"order": "spins opposed in none of the U–U pairs at 4.07 Å, all at 4.40 Å, half at 5.24 Å and half at 5.27 Å", "energy_meV_per_magnetic_atom": -6.5}, {"order": "spins opposed in none of the U–U pairs at 4.07 Å, all at 4.40 Å, all at 5.24 Å and none at 5.27 Å", "energy_meV_per_magnetic_atom": -6.4}, {"order": "spins opposed in all of the U–U pairs at 4.07 Å, all at 4.40 Å, none at 5.24 Å and all at 5.27 Å", "energy_meV_per_magnetic_atom": -5.4}, {"order": "parallel spins", "energy_meV_per_magnetic_atom": 0}]}, "structure": {"cell": {"a": 12.743, "b": 7.5, "c": 9.167}, "sites": [["U", "8g", 0.1595, 0.1687, 0.25], ["Co", "4a", 0, 0, 0], ["Co", "8e", 0.3276, 0, 0], ["Al", "4c", 0, 0.8715, 0.25], ["Al", "8f", 0, 0.3337, 0.0406], ["Al", "8g", 0.1064, 0.5519, 0.25], ["Al", "16h", 0.1679, 0.1681, 0.5714]], "relaxed_in": "r²SCAN", "starting_structure": "a calculated one from the Materials Project"}, "ground_state": {"method": "r²SCAN", "program": "dft", "energy_above_hull_meV_per_atom": 21}, "notes_on_the_results": {"notes": ["By their coarse meshes of k-points, the list's energies can be several meV off.", "Spins are parallel out to 4.07 Å, and opposed in all of the U–U pairs at 4.40 Å and in none at 5.24 Å. The spins form (100) layers 2.3 to 4.1 Å apart, two up and two down.", "This is the lowest state found from 15 collinear starts. The list's distances and energies, per U, are from rougher runs with fewer k-points, on the structure relaxed from parallel spins. With the full k-points, and relaxed only where that promised a gain, this state lies 24 meV per U below parallel spins. Relaxing this order promised next to no gain, so its structure is the one to which the parallel start relaxed. The list leaves out further states, from −3.2 up."]}}